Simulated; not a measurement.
{"formula": "Pb(SH)2", "space_group": "Pm", "property": "relaxed structure and formation energy", "method": {"name": "r²SCAN", "program": "dft", "known_error": "On layered and molecular crystals in our tests, it missed measured formation enthalpies by 0.09 eV per atom on average, and without dispersion forces made volumes 4% too large. Its competing phases and elements may have used any of our builds. Put on one zero, their energies agreed within 0.13 meV per atom in nine of ten, but about one magnetic run in fifty ended in another state."}, "notes": ["The values with spin–orbit coupling rest on a further run, with no atom moved. All the others leave it out. In our tests on four compounds of Pb, formation energies lay 0.12 eV per atom below measured enthalpies on average without the coupling, and 0.03 below with it.", "The hull is built from a list of measured and predicted phases of these elements, in the same method. Most of those were relaxed by a learned potential and then loosely by DFT, which in a few left the potential's cell as it was.", "Without spin–orbit coupling, which lowers free atoms of Tl, Pb, Bi and Po, the cohesive energy is too high.", "The formation energy leaves out zero-point energy, which matters with so much hydrogen.", "A label such as H1 counts that element's sites, in the structure's order.", "The formation energy is relative to fcc Pb, H₂ molecules and orthorhombic S₈.", "Our list of phases has no other structure of this formula, so none was compared.", "Without spin–orbit coupling, the gap in r²SCAN of a compound of Pb, Bi or Po can be far wider than the real one, as it is in PbTe and Bi₂Te₃.", "With spin–orbit coupling a gap in r²SCAN is usually too narrow, so it needn't be nearer the real one than the gap without."], "caution": "Some of these results are doubtful; see the notes after them.", "structure": {"cell": {"a": 4.235, "b": 4.327, "c": 6.041, "beta": 106.89}, "sites": [["Pb", "1a", 0, 0, 0], ["H", "1a", 0.499, 0, 0.5332], ["H", "1b", 0.6108, 0.5, 0.2259], ["S", "1a", 0.8206, 0, 0.5438], ["S", "1b", 0.5035, 0.5, -0.0082]], "relaxed_in": "r²SCAN", "before_relaxation": {"source": "a calculated one from the Alexandria database", "space_group": "Pm", "cell": {"a": 4.341, "b": 4.344, "c": 5.863, "beta": 92.84}, "sites": [["Pb", "1a", 0, 0, 0], ["H", "1a", 0.2739, 0, 0.5326], ["H", "1b", 0.5617, 0.5, 0.2441], ["S", "1a", 0.9624, 0, 0.5283], ["S", "1b", 0.5292, 0.5, 0.0129]]}}, "values": {"formation_energy_eV_per_atom": -0.324, "energy_above_hull_meV_per_atom": 45, "cohesive_energy_eV_per_atom": 3.0, "band_gap_eV": 1.72, "gap_is_direct": false, "least_direct_gap_eV": 1.85, "density_g_per_cm3": 4.28, "volume_Å3_per_atom": 21.19, "magnetic_order": "none", "formation_energy_with_spin_orbit_eV_per_atom": -0.28, "band_gap_with_spin_orbit_eV": 1.15, "least_direct_gap_with_spin_orbit_eV": 1.26, "dimensions_of_bonding": 2, "is_polar": true, "nearest_neighbours_Å": {"H–S": 1.35, "Pb–S": 2.64}, "neighbours": {"Pb": "5 S (1 at 2.64, 2 at 3.01 and 2 at 3.05 Å) [PbS₅ square pyramid; 1 more S at 3.58 Å]", "H1": "1 S at 1.35 Å, facing 1 S at 2.89 Å (S–H···S 176°)", "H2": "1 S at 1.35 Å, facing 2 S at 2.86 Å (S–H···S 130°)", "S1": "1 H at 1.35 Å and 1 Pb at 2.64 Å", "S2": "1 H at 1.35 Å and 4 Pb (2 at 3.01 and 2 at 3.05 Å)"}, "lowest_mixture_of_other_formulas": [{"formula": "H2S", "space_group": "Pbcm", "share_of_atoms": 0.6, "formation_energy_eV_per_atom": -0.171, "structure_is_from": "the Materials Project"}, {"formula": "PbS", "space_group": "Fm-3m", "share_of_atoms": 0.4, "formation_energy_eV_per_atom": -0.666, "structure_is_from": "the Materials Project"}], "energy_above_that_mixture_meV_per_atom": 45}, "notes_on_the_results": {"notes": ["DFT reaches this structure both by itself and after a learned potential has taken the relaxation's first steps. No distortion of lower symmetry was looked for, except any that an order of spins or orbitals brings, so the crystal may be unstable against one.", "The crystal's relaxation moved far from the starting structure.", "Through its 5 S, Pb shares edges with 4 Pb, and corners with 4 Pb (Pb–S–Pb 178°).", "The strongest bonds, judged by their lengths, form layers, and the shortest contact between those is H–S at 2.86 Å. Between atoms other than H it is Pb–S at 3.58 Å.", "No moments survive from a start with parallel spins.", "The band gap is indirect, from the zone-boundary point k = (0, 0.5, 0.5) to a point near k = (0.49, 0, −0.24). The least direct gap lies at a point near k = (0.51, 0, −0.27). Here k is in the reciprocal axes of the conventional cell."]}, "run_times": {"relaxation_and_ground_state": ["The learned potential PET-MAD, first guess at the structure, which DFT may not use (5 atoms): 15 s on 4 vCPUs (AMD EPYC).", "r²SCAN single point, 3 runs (5 atoms): from 6 s (60 k-points) to 12 s (90 k-points, spin-polarised) on 4 vCPUs (Intel Xeon), summing to 30 s.", "r²SCAN relaxation, 5 runs (5 atoms): from 7 s (60 k-points, 2 steps) to 34 s (90 k-points, 16 steps) on 4 vCPUs (Intel Xeon), summing to 81 s.", "r²SCAN relaxation (5 atoms, 350 k-points, 6 steps): 10 s on 16 vCPUs (Intel Xeon).", "r²SCAN single point with band energies, 4 runs (5 atoms, 90 k-points): from 7 s (bands at 30 k-points) to 13 s (bands at 166 k-points) on 4 vCPUs (Intel Xeon), summing to 39 s.", "r²SCAN+SOC single point with band energies (5 atoms, 60 k-points, bands at 12 k-points): 10 s on 4 vCPUs (Intel Xeon).", "r²SCAN+SOC single point with band energies (5 atoms, 60 k-points, with a search for the band edges over many further k-points): 7 s on 16 vCPUs (AMD EPYC).", "Together these used 16 vCPU-minutes."]}}